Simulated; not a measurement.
{"formula": "Sr3CrSbO7", "space_group": "I4mm", "property": "refractive index and optical absorption", "method": {"name": "r²SCAN+U by independent particles, moved to HSE06's gap, without excitons, local fields, phonons or spin–orbit coupling", "program": "dft", "known_error": "We have no test on magnets, and in our tests on 54 other crystals with direct gaps over 1.2 eV, it missed the refractive index measured below the gap by 3% on average."}, "notes": ["In a magnet one shift for all transitions is crude, and those within an ion's own shell, which colour many such crystals, are missing. If p, d or f levels of Sb form a band edge, spin–orbit coupling mixes them, which can brighten a weak or forbidden transition, though not one that parity forbids, and can shrink the spread between polarisations.", "The onsets share the error of HSE06's gap. In our tests on 44 magnetic insulators of 3d metals, HSE06 missed the measured gap, mostly an edge of absorption, by 0.7 eV on average, and was usually too wide.", "The remaining notes are on the crystal's structure and ground state.", "In our tests on oxides, the gap in r²SCAN with a U missed measured ones by 0.5 eV on average, and was about as often too wide as too narrow.", "r²SCAN+U can choose the wrong magnetic order, or give one to a crystal that really has none."], "values": {"refractive_index_at_long_wavelengths": 1.94, "electronic_permittivity": 3.78, "refractive_index_at_589_nm": 1.99, "refractive_index_at_589_nm_by_polarisation": {"across c": 1.98, "along c": 2.02}, "birefringence_at_long_wavelengths": 0.031, "birefringence_at_589_nm": 0.039, "abbe_number": null, "onset_of_direct_absorption_at_1_per_μm_eV": 3.81, "onset_above_band_gap_eV": 1.91, "onset_of_direct_absorption_at_10_per_μm_eV": 4.79, "direct_absorption_at_589_nm_per_μm": 0, "efficiency_of_an_ideal_solar_cell_0.5_μm_thick_by_direct_absorption_percent": 3.9}, "structure": {"cell": {"a": 3.942, "c": 20.743}, "sites": [["Sr", "2a", 0, 0, 0], ["Sr", "2a", 0, 0, 0.1628], ["Sr", "2a", 0, 0, 0.3712], ["Cr", "2a", 0, 0, 0.5773], ["Sb", "2a", 0, 0, 0.7765], ["O", "2a", 0, 0, 0.483], ["O", "2a", 0, 0, 0.6845], ["O", "2a", 0, 0, 0.8719], ["O", "4b", 0, 0.5, 0.0828], ["O", "4b", 0, 0.5, 0.2808]], "relaxed_in": "r²SCAN+U (U = 1 eV on Cr)", "starting_structure": "a calculated one, made by putting other elements into a structure from the Materials Project or the Crystallography Open Database and relaxing it with the learned potential PET-OMat"}, "ground_state": {"method": "r²SCAN+U", "program": "dft", "energy_above_hull_meV_per_atom": 22, "magnetic_order": "antiferromagnetic"}, "notes_on_the_results": {"notes": ["Every transition is moved up by 1.10 eV, which makes the least direct gap 2.20 eV, as in HSE06. The band gap in HSE06 is 1.90 eV, and without phonons nothing is absorbed between the two.", "The transition across r²SCAN+U's least direct gap is forbidden or nearly so: its Kane energy 2|p|²/m is under 0.01 eV. The first transition at that point whose mean Kane energy is 1 eV or more lies 1.96 eV higher.", "Direct absorption that is under 1 per μm, but can still matter in a thick piece, begins at the least direct gap of 2.20 eV.", "Some polarisation reaches 1 per μm at 3.76 eV, and at 3.84 eV all of them do, a spread of 0.08 eV. By axis, it is first reached at 3.82 eV across c and 3.76 eV along c.", "Up to 9 eV, the mean ε₂, smoothed, has a peak of 3.9 at 8.5 eV.", "The mean index rises by 0.0306 from 656 to 486 nm, for an Abbe number of 32.4, which doesn't count, since the crystal absorbs at or near those wavelengths.", "Sunlight (AM1.5G) offers 17.0 mA/cm² above the band gap of 1.90 eV, of which a film 500 nm thick on a mirror, with no reflection at its front, absorbs 2.7 by direct transitions. With only the radiative loss of a perfect absorber with that gap, a film's efficiency would be 3.9%. With so indirect a gap a real film also absorbs with a phonon's help, as silicon does, and could be far more efficient."]}, "run_times": {"this_property": ["HSE06 single point with band energies (24 atoms, 36 k-points, bands at 3 k-points, spin-polarised): 1.8 min on 16 vCPUs (AMD EPYC).", "r²SCAN+U single point with independent-particle optics, 2 runs (24 atoms, 189 k-points, spin-polarised): 73 s (1 k-point for the optics, 71 empty bands) and 19 min (111 empty bands) on 16 vCPUs (AMD EPYC).", "Together these used 5.8 vCPU-hours."]}}